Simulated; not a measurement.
{"property": "adsorption energy beyond DFT", "adsorbate": "HF", "adsorbate_name": "hydrogen fluoride", "adsorbate_formula": "HF", "surface": "graphite(0001)", "series": ["Adsorption of the hydrides of C, N, O and F on graphite(0001), changing the element", "Adsorption of the hydrogen halides on graphite(0001), changing the halogen", "Adsorption of HF on layered materials, changing the material"], "definition": "The energy of the slab with one adsorbate, less those of the relaxed clean slab and the free adsorbate, so that a negative one means binding. It has no zero-point, thermal or spin–orbit term.", "slab": "The slab was cut from the bulk crystal, with 3 sheets. The lowest 2 are held. Its cell has 150 C, and one adsorbate on one side, which is 0.77 per nm².", "structures": "A value beyond DFT is from single points on r²SCAN+rVV10's lattice and structures, and not at its own minimum. The structure with the adsorbate is the lowest found in which it stays whole, from poses that learned potentials proposed. No atom of it is within bonding distance of the surface, and it has no ordinary hydrogen bond.", "methods": {"RPA": "Exact exchange and the RPA's correlation on PBEsol's orbitals, with PAW, cutoffs of 570 eV for the orbitals and 200 eV for the response, and the DFT code's own corrections for that cutoff and for the mesh. It takes the whole slab, without spin, in a cell 22 Å high, with a shifted 2×2 mesh, and the free adsorbate in a box. The slab has Fermi–Dirac smearing of 0.1 eV.", "the functionals": "Plane-wave PAW DFT, with a dipole correction and Gaussian smearing of 0.2 eV, extrapolated to none. r²SCAN+rVV10 relaxed the slabs at a cutoff of 570 eV with a shifted 3×3 mesh. rev-vdW-DF2 and RPBE-D3 are self-consistent single points on those structures, at 510 eV. D3 is the dftd3 library's, with zero damping for RPBE. The free adsorbate is in a box, at Γ with 0.01 eV of smearing. The DFT code's cutoffs are the middle of a smooth edge, and its single points have its search for lower electronic states. The slab's runs have no spin."}, "known_errors": {"beyond DFT": "This sort of face and adsorbate is unchecked against measurements. Against 7 measured energies of small molecules on graphite, RPA erred by 0.07 eV (24%) on average, nearly all by binding too weakly, which met our marks; r²SCAN+rVV10 erred by 0.01 eV (4%) in the same cases. In tests of convergence alone, a finer mesh or a higher response cutoff moved the RPA by 0.01 eV (1%) on average.", "the functionals": "Against 9 measured energies of hydrocarbons, N₂ and CO on graphite or graphene, r²SCAN+rVV10 passed our check. It missed them by 0.01 eV on average (3% of their mean), and changes between like cases by 0.02 eV (7%). The other methods' errors in the energies were 6% in rev-vdW-DF2 and 6% in RPBE-D3. None of those adsorbates had F, so this case counts as unchecked. In 76 adsorptions of molecules on silicon and, less often, its oxide and nitride, mostly weak ones, the mean differences from our values corrected to CCSD(T) were 8% (0.05 eV) for r²SCAN+rVV10, 10% for rev-vdW-DF2, 12% for ωB97M-V, 15% for RPBE-D3 and 17% for HSE06-D3. In 70 random cases, two searches that were at least as thorough as this one differed by over 0.05 eV in five (by up to 1.2 eV, or about 50%), and in a sixth only one of them found a minimum with the molecule whole. So a lower structure is missed in a few per cent or more. In 25 cases, 1.3 to 2 times the area moved the energy by 0.02 eV on average (1%), and 0.19 at most. In 27 cases on nine crystalline faces, a slab half as thick again moved it by 0.01 eV on average (1%) and 0.08 at most, but on rutile TiO₂(110) the thickness moved it by up to 0.3 eV (12%)."}, "adsorption_energy_eV": {"RPA": -0.07, "r²SCAN+rVV10": -0.15, "rev-vdW-DF2": -0.13, "RPBE-D3": -0.16}, "agreement": "All the methods agree on the sign.", "structure": {"about": "In Å, from the slab's nearest atom, with z along the outward normal.", "cell_ang": [[12.274, 0.0, 0.0], [-6.137, 10.629, 0.0], [0.0, 0.0, 24.0]], "adsorbate": ["F -0.05 0.40 3.09", "H -0.03 0.29 2.17"], "nearest_atoms_of_the_slab": ["C 0.00 0.00 0.00", "C 0.00 1.42 0.00", "C -1.23 -0.71 0.00", "C 1.23 -0.71 0.00", "C -1.23 2.13 0.00", "C 1.23 2.13 0.00", "C -2.46 0.00 0.01", "C 2.46 0.00 0.01", "C -2.46 1.42 0.01", "C -1.23 -2.13 0.01", "C 1.23 -2.13 0.01", "C 2.46 1.42 0.01", "C 0.00 -2.83 0.01"]}, "run_times": ["the RPA on PBEsol's orbitals, in the DFT code, 2 runs (150 to 152 atoms): 235 to 239 s each on one H200.", "the RPA on PBEsol's orbitals, in the DFT code (2 atoms): 12 s on one H100."]}